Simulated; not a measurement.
{"series": "A free film of polar orthorhombic (Pca2₁) HfO2 with (101) faces, 4 layers of cations thick, at its crystal's own lattice", "what_changes": "what cancels the polarisation's bound charge", "about": "These values are gathered from the members' own records, and the series may have further members that aren't given here. A pair of members is compared in the methods that have both. The methods disagree on it if two put it in opposite orders, each by more than any stated margin, and it's otherwise too close to tell if one is within that margin. Signs are counted likewise. A percentage is null where the mean size is within the margin. Agreement between methods doesn't show that they're right.", "quantities": [{"quantity": "the film's gap, in eV", "methods_and_checks": [{"for": ["nothing"], "about": "Single points, in VASP unless another code is named, on r²SCAN+rVV10 structures that the learned potential PET-MAD searched, at 0 K with static nuclei. One-shot HSE06 is HSE06's energy and levels on r²SCAN+rVV10's orbitals, without self-consistency. The crystals' ionisation energies in HSE06, one-shot or self-consistent, against 9 from photoemission on oxides and GaN: 7% off on average (our mark is 10%), and 3 are too large in size; the changes between them are 71% off (mark 50%), and 24 of 27 go the right way. This missed our marks. A search with twice the effort, from another seed, found a lower form, by over 0.02 J/m², in 0 of 40 bare films that keep their phase. The largest gain was 0.00 J/m², or 0% of their mean surface energy. The records give the forms so found, but a film with no such start may have missed as much. One-shot gaps are wider than self-consistent ones by 10% in TiO2, 32% in CeO2, and within 5% of them in our other compounds that had both."}, {"for": ["1 × (F⁻ added on the polarisation's positive face and O replaced by F on its negative one)"], "about": "Single points, in VASP unless another code is named, on r²SCAN+rVV10 structures that the learned potential PET-MAD searched, at 0 K with static nuclei. One-shot HSE06 is HSE06's energy and levels on r²SCAN+rVV10's orbitals, without self-consistency. The crystals' ionisation energies in HSE06, one-shot or self-consistent, against 9 from photoemission on oxides and GaN: 7% off on average (our mark is 10%), and 3 are too large in size; the changes between them are 71% off (mark 50%), and 24 of 27 go the right way. This missed our marks. A search with twice the effort, from another seed, found a lower form, by over 0.02 J/m², in 3 of 34 films with an ending or moved ions that keep their phase. The largest gain was 0.09 J/m², or 8% of their mean surface energy. The records give the forms so found, but a film with no such start may have missed as much. One-shot gaps are wider than self-consistent ones by 10% in TiO2, 32% in CeO2, and within 5% of them in our other compounds that had both."}, {"for": ["1 × (OH⁻ added on the polarisation's positive face and H⁺ added on its negative one)"], "about": "Single points, in VASP unless another code is named, on r²SCAN+rVV10 structures that the learned potential PET-MAD searched, at 0 K with static nuclei. One-shot HSE06 is HSE06's energy and levels on r²SCAN+rVV10's orbitals, without self-consistency. The crystals' ionisation energies in HSE06, one-shot or self-consistent, against 9 from photoemission on oxides and GaN: 7% off on average (our mark is 10%), and 3 are too large in size; the changes between them are 71% off (mark 50%), and 24 of 27 go the right way. This missed our marks. A search with twice the effort, from another seed, found a lower form, by over 0.02 J/m², in 3 of 34 films with an ending or moved ions that keep their phase. The largest gain was 0.09 J/m², or 8% of their mean surface energy. The records give the forms so found, but a film with no such start may have missed as much. With hydrogen on the faces, the levels depend on which of several nearly tied arrangements is lowest. In 33 of our first 94 watered films with several forms, those within 0.1 eV of each other differed by over 0.5 eV in the vacuum's step, and by up to 1.9 eV, or 30% of an ionisation energy. One-shot gaps are wider than self-consistent ones by 10% in TiO2, 32% in CeO2, and within 5% of them in our other compounds that had both."}], "members": [{"member": "nothing", "note": "A film that we count as having left this phase is 0.19 J/m² lower in r²SCAN+rVV10. Its faces have over 11 μC/cm² of uncancelled charge. Any faces with which it leaves its phase are passed over, so its faces needn't be those that it has at other thicknesses.", "r²SCAN+rVV10": 3.31, "one-shot HSE06": 4.36, "HSE06": 4.18}, {"member": "1 × (F⁻ added on the polarisation's positive face and O replaced by F on its negative one)", "note": "The bare film that its change counts from is only metastable, 0.19 J/m² over one that has left the phase, in r²SCAN+rVV10. Its polar shift is only rough, and can be off by up to 40% of the crystal's. It's taken from its middle cations' bonded anions alone, as the film is too thin or too rearranged for their whole cages.", "r²SCAN+rVV10": 4.31, "one-shot HSE06": 5.38, "HSE06": 5.28}, {"member": "1 × (OH⁻ added on the polarisation's positive face and H⁺ added on its negative one)", "note": "The bare film that its change counts from is only metastable, 0.19 J/m² over one that has left the phase, in r²SCAN+rVV10.", "r²SCAN+rVV10": 4.48, "one-shot HSE06": 5.53, "HSE06": 5.39}], "agreement": {"margin": 0.05, "all methods": {"on_each_member's_sign": {"agree": 3, "disagree": 0}, "on_each_pair's_order": {"agree": 3, "disagree": 0}}, "one-shot HSE06 against r²SCAN+rVV10": {"on_each_member's_sign": {"agree": 3, "disagree": 0}, "on_each_pair's_order": {"agree": 3, "disagree": 0}, "mean_difference": 1.06, "mean_absolute_difference_as_percent_of_the_mean_size": 26.2, "mean_absolute_difference_in_changes_between_members_as_percent_of_their_mean_size": 1.7}, "HSE06 against r²SCAN+rVV10": {"on_each_member's_sign": {"agree": 3, "disagree": 0}, "on_each_pair's_order": {"agree": 3, "disagree": 0}, "mean_difference": 0.917, "mean_absolute_difference_as_percent_of_the_mean_size": 22.7, "mean_absolute_difference_in_changes_between_members_as_percent_of_their_mean_size": 8.5}}}, {"quantity": "the crystal's ionisation energy through the film's faces, as their mean, in eV", "methods_and_checks": [{"for": ["nothing"], "about": "Single points, in VASP unless another code is named, on r²SCAN+rVV10 structures that the learned potential PET-MAD searched, at 0 K with static nuclei. One-shot HSE06 is HSE06's energy and levels on r²SCAN+rVV10's orbitals, without self-consistency. The crystals' ionisation energies in HSE06, one-shot or self-consistent, against 9 from photoemission on oxides and GaN: 7% off on average (our mark is 10%), and 3 are too large in size; the changes between them are 71% off (mark 50%), and 24 of 27 go the right way. This missed our marks. A search with twice the effort, from another seed, found a lower form, by over 0.02 J/m², in 0 of 40 bare films that keep their phase. The largest gain was 0.00 J/m², or 0% of their mean surface energy. The records give the forms so found, but a film with no such start may have missed as much. One-shot gaps are wider than self-consistent ones by 10% in TiO2, 32% in CeO2, and within 5% of them in our other compounds that had both."}, {"for": ["1 × (F⁻ added on the polarisation's positive face and O replaced by F on its negative one)"], "about": "Single points, in VASP unless another code is named, on r²SCAN+rVV10 structures that the learned potential PET-MAD searched, at 0 K with static nuclei. One-shot HSE06 is HSE06's energy and levels on r²SCAN+rVV10's orbitals, without self-consistency. The crystals' ionisation energies in HSE06, one-shot or self-consistent, against 9 from photoemission on oxides and GaN: 7% off on average (our mark is 10%), and 3 are too large in size; the changes between them are 71% off (mark 50%), and 24 of 27 go the right way. This missed our marks. A search with twice the effort, from another seed, found a lower form, by over 0.02 J/m², in 3 of 34 films with an ending or moved ions that keep their phase. The largest gain was 0.09 J/m², or 8% of their mean surface energy. The records give the forms so found, but a film with no such start may have missed as much. One-shot gaps are wider than self-consistent ones by 10% in TiO2, 32% in CeO2, and within 5% of them in our other compounds that had both."}, {"for": ["1 × (OH⁻ added on the polarisation's positive face and H⁺ added on its negative one)"], "about": "Single points, in VASP unless another code is named, on r²SCAN+rVV10 structures that the learned potential PET-MAD searched, at 0 K with static nuclei. One-shot HSE06 is HSE06's energy and levels on r²SCAN+rVV10's orbitals, without self-consistency. The crystals' ionisation energies in HSE06, one-shot or self-consistent, against 9 from photoemission on oxides and GaN: 7% off on average (our mark is 10%), and 3 are too large in size; the changes between them are 71% off (mark 50%), and 24 of 27 go the right way. This missed our marks. A search with twice the effort, from another seed, found a lower form, by over 0.02 J/m², in 3 of 34 films with an ending or moved ions that keep their phase. The largest gain was 0.09 J/m², or 8% of their mean surface energy. The records give the forms so found, but a film with no such start may have missed as much. With hydrogen on the faces, the levels depend on which of several nearly tied arrangements is lowest. In 33 of our first 94 watered films with several forms, those within 0.1 eV of each other differed by over 0.5 eV in the vacuum's step, and by up to 1.9 eV, or 30% of an ionisation energy. One-shot gaps are wider than self-consistent ones by 10% in TiO2, 32% in CeO2, and within 5% of them in our other compounds that had both."}], "members": [{"member": "nothing", "note": "A film that we count as having left this phase is 0.19 J/m² lower in r²SCAN+rVV10. Its faces have over 11 μC/cm² of uncancelled charge. Any faces with which it leaves its phase are passed over, so its faces needn't be those that it has at other thicknesses."}, {"member": "1 × (F⁻ added on the polarisation's positive face and O replaced by F on its negative one)", "note": "The bare film that its change counts from is only metastable, 0.19 J/m² over one that has left the phase, in r²SCAN+rVV10. Its polar shift is only rough, and can be off by up to 40% of the crystal's. It's taken from its middle cations' bonded anions alone, as the film is too thin or too rearranged for their whole cages.", "r²SCAN+rVV10": 7.64, "one-shot HSE06": 8.39, "HSE06": 8.39}, {"member": "1 × (OH⁻ added on the polarisation's positive face and H⁺ added on its negative one)", "note": "The bare film that its change counts from is only metastable, 0.19 J/m² over one that has left the phase, in r²SCAN+rVV10.", "r²SCAN+rVV10": 6.52, "one-shot HSE06": 7.27, "HSE06": 7.21}], "agreement": {"margin": 0.05, "all methods": {"on_each_member's_sign": {"agree": 2, "disagree": 0}, "on_each_pair's_order": {"agree": 1, "disagree": 0}}, "one-shot HSE06 against r²SCAN+rVV10": {"on_each_member's_sign": {"agree": 2, "disagree": 0}, "on_each_pair's_order": {"agree": 1, "disagree": 0}, "mean_difference": 0.75, "mean_absolute_difference_as_percent_of_the_mean_size": 10.6, "mean_absolute_difference_in_changes_between_members_as_percent_of_their_mean_size": 0.0}, "HSE06 against r²SCAN+rVV10": {"on_each_member's_sign": {"agree": 2, "disagree": 0}, "on_each_pair's_order": {"agree": 1, "disagree": 0}, "mean_difference": 0.72, "mean_absolute_difference_as_percent_of_the_mean_size": 10.2, "mean_absolute_difference_in_changes_between_members_as_percent_of_their_mean_size": 5.4}}}, {"quantity": "the mean surface stress, in N/m", "methods_and_checks": [{"for": ["nothing"], "about": "Single points, in VASP unless another code is named, on r²SCAN+rVV10 structures that the learned potential PET-MAD searched, at 0 K with static nuclei. One-shot HSE06 is HSE06's energy and levels on r²SCAN+rVV10's orbitals, without self-consistency. It hasn't been checked against measurements. A search with twice the effort, from another seed, found a lower form, by over 0.02 J/m², in 0 of 40 bare films that keep their phase. The largest gain was 0.00 J/m², or 0% of their mean surface energy. The records give the forms so found, but a film with no such start may have missed as much."}, {"for": ["1 × (F⁻ added on the polarisation's positive face and O replaced by F on its negative one)", "1 × (OH⁻ added on the polarisation's positive face and H⁺ added on its negative one)"], "about": "Single points, in VASP unless another code is named, on r²SCAN+rVV10 structures that the learned potential PET-MAD searched, at 0 K with static nuclei. One-shot HSE06 is HSE06's energy and levels on r²SCAN+rVV10's orbitals, without self-consistency. It hasn't been checked against measurements. A search with twice the effort, from another seed, found a lower form, by over 0.02 J/m², in 3 of 34 films with an ending or moved ions that keep their phase. The largest gain was 0.09 J/m², or 8% of their mean surface energy. The records give the forms so found, but a film with no such start may have missed as much."}], "members": [{"member": "nothing", "note": "A film that we count as having left this phase is 0.19 J/m² lower in r²SCAN+rVV10. Its faces have over 11 μC/cm² of uncancelled charge. Any faces with which it leaves its phase are passed over, so its faces needn't be those that it has at other thicknesses."}, {"member": "1 × (F⁻ added on the polarisation's positive face and O replaced by F on its negative one)", "note": "The bare film that its change counts from is only metastable, 0.19 J/m² over one that has left the phase, in r²SCAN+rVV10. Its polar shift is only rough, and can be off by up to 40% of the crystal's. It's taken from its middle cations' bonded anions alone, as the film is too thin or too rearranged for their whole cages.", "r²SCAN+rVV10": 1.07}, {"member": "1 × (OH⁻ added on the polarisation's positive face and H⁺ added on its negative one)", "note": "The bare film that its change counts from is only metastable, 0.19 J/m² over one that has left the phase, in r²SCAN+rVV10.", "r²SCAN+rVV10": 2.57}]}, {"quantity": "the vacuum's level beside the polarisation's negative face, over that beside its positive one, in eV", "methods_and_checks": [{"for": ["nothing"], "about": "Single points, in VASP unless another code is named, on r²SCAN+rVV10 structures that the learned potential PET-MAD searched, at 0 K with static nuclei. One-shot HSE06 is HSE06's energy and levels on r²SCAN+rVV10's orbitals, without self-consistency. It hasn't been checked against measurements. A search with twice the effort, from another seed, found a lower form, by over 0.02 J/m², in 0 of 40 bare films that keep their phase. The largest gain was 0.00 J/m², or 0% of their mean surface energy. The records give the forms so found, but a film with no such start may have missed as much."}, {"for": ["1 × (F⁻ added on the polarisation's positive face and O replaced by F on its negative one)"], "about": "Single points, in VASP unless another code is named, on r²SCAN+rVV10 structures that the learned potential PET-MAD searched, at 0 K with static nuclei. One-shot HSE06 is HSE06's energy and levels on r²SCAN+rVV10's orbitals, without self-consistency. It hasn't been checked against measurements. A search with twice the effort, from another seed, found a lower form, by over 0.02 J/m², in 3 of 34 films with an ending or moved ions that keep their phase. The largest gain was 0.09 J/m², or 8% of their mean surface energy. The records give the forms so found, but a film with no such start may have missed as much."}, {"for": ["1 × (OH⁻ added on the polarisation's positive face and H⁺ added on its negative one)"], "about": "Single points, in VASP unless another code is named, on r²SCAN+rVV10 structures that the learned potential PET-MAD searched, at 0 K with static nuclei. One-shot HSE06 is HSE06's energy and levels on r²SCAN+rVV10's orbitals, without self-consistency. It hasn't been checked against measurements. A search with twice the effort, from another seed, found a lower form, by over 0.02 J/m², in 3 of 34 films with an ending or moved ions that keep their phase. The largest gain was 0.09 J/m², or 8% of their mean surface energy. The records give the forms so found, but a film with no such start may have missed as much. With hydrogen on the faces, the levels depend on which of several nearly tied arrangements is lowest. In 33 of our first 94 watered films with several forms, those within 0.1 eV of each other differed by over 0.5 eV in the vacuum's step, and by up to 1.9 eV, or 30% of an ionisation energy."}], "members": [{"member": "nothing", "note": "A film that we count as having left this phase is 0.19 J/m² lower in r²SCAN+rVV10. Its faces have over 11 μC/cm² of uncancelled charge. Any faces with which it leaves its phase are passed over, so its faces needn't be those that it has at other thicknesses.", "r²SCAN+rVV10": 1.14, "r²SCAN": 1.14, "PBEsol": 1.05, "LDA": 1.04}, {"member": "1 × (F⁻ added on the polarisation's positive face and O replaced by F on its negative one)", "note": "The bare film that its change counts from is only metastable, 0.19 J/m² over one that has left the phase, in r²SCAN+rVV10. Its polar shift is only rough, and can be off by up to 40% of the crystal's. It's taken from its middle cations' bonded anions alone, as the film is too thin or too rearranged for their whole cages.", "r²SCAN+rVV10": 0.69, "r²SCAN": 0.7, "PBEsol": 0.66, "LDA": 0.66}, {"member": "1 × (OH⁻ added on the polarisation's positive face and H⁺ added on its negative one)", "note": "The bare film that its change counts from is only metastable, 0.19 J/m² over one that has left the phase, in r²SCAN+rVV10.", "r²SCAN+rVV10": 0.13, "r²SCAN": 0.13, "PBEsol": 0.13, "LDA": 0.15}], "agreement": {"margin": 0.05, "all methods": {"on_each_member's_sign": {"agree": 3, "disagree": 0}, "on_each_pair's_order": {"agree": 3, "disagree": 0}}, "r²SCAN against r²SCAN+rVV10": {"on_each_member's_sign": {"agree": 3, "disagree": 0}, "on_each_pair's_order": {"agree": 3, "disagree": 0}, "mean_difference": 0.00333, "mean_absolute_difference_as_percent_of_the_mean_size": 0.5, "mean_absolute_difference_in_changes_between_members_as_percent_of_their_mean_size": 1.0}, "PBEsol against r²SCAN+rVV10": {"on_each_member's_sign": {"agree": 3, "disagree": 0}, "on_each_pair's_order": {"agree": 3, "disagree": 0}, "mean_difference": -0.04, "mean_absolute_difference_as_percent_of_the_mean_size": 6.1, "mean_absolute_difference_in_changes_between_members_as_percent_of_their_mean_size": 8.9}, "LDA against r²SCAN+rVV10": {"on_each_member's_sign": {"agree": 3, "disagree": 0}, "on_each_pair's_order": {"agree": 3, "disagree": 0}, "mean_difference": -0.0367, "mean_absolute_difference_as_percent_of_the_mean_size": 7.7, "mean_absolute_difference_in_changes_between_members_as_percent_of_their_mean_size": 11.9}}}, {"quantity": "the polar shift in the film's middle, as a percentage of the crystal's", "methods_and_checks": [{"for": ["nothing"], "about": "Single points, in VASP unless another code is named, on r²SCAN+rVV10 structures that the learned potential PET-MAD searched, at 0 K with static nuclei. One-shot HSE06 is HSE06's energy and levels on r²SCAN+rVV10's orbitals, without self-consistency. It hasn't been checked against measurements. A search with twice the effort, from another seed, found a lower form, by over 0.02 J/m², in 0 of 40 bare films that keep their phase. The largest gain was 0.00 J/m², or 0% of their mean surface energy. The records give the forms so found, but a film with no such start may have missed as much."}, {"for": ["1 × (F⁻ added on the polarisation's positive face and O replaced by F on its negative one)"], "about": "Single points, in VASP unless another code is named, on r²SCAN+rVV10 structures that the learned potential PET-MAD searched, at 0 K with static nuclei. One-shot HSE06 is HSE06's energy and levels on r²SCAN+rVV10's orbitals, without self-consistency. It hasn't been checked against measurements. A search with twice the effort, from another seed, found a lower form, by over 0.02 J/m², in 3 of 34 films with an ending or moved ions that keep their phase. The largest gain was 0.09 J/m², or 8% of their mean surface energy. The records give the forms so found, but a film with no such start may have missed as much."}, {"for": ["1 × (OH⁻ added on the polarisation's positive face and H⁺ added on its negative one)"], "about": "Single points, in VASP unless another code is named, on r²SCAN+rVV10 structures that the learned potential PET-MAD searched, at 0 K with static nuclei. One-shot HSE06 is HSE06's energy and levels on r²SCAN+rVV10's orbitals, without self-consistency. It hasn't been checked against measurements. A search with twice the effort, from another seed, found a lower form, by over 0.02 J/m², in 3 of 34 films with an ending or moved ions that keep their phase. The largest gain was 0.09 J/m², or 8% of their mean surface energy. The records give the forms so found, but a film with no such start may have missed as much. With hydrogen on the faces, the levels depend on which of several nearly tied arrangements is lowest. In 33 of our first 94 watered films with several forms, those within 0.1 eV of each other differed by over 0.5 eV in the vacuum's step, and by up to 1.9 eV, or 30% of an ionisation energy."}], "members": [{"member": "nothing", "note": "A film that we count as having left this phase is 0.19 J/m² lower in r²SCAN+rVV10. Its faces have over 11 μC/cm² of uncancelled charge. Any faces with which it leaves its phase are passed over, so its faces needn't be those that it has at other thicknesses.", "r²SCAN+rVV10": 64.0}, {"member": "1 × (F⁻ added on the polarisation's positive face and O replaced by F on its negative one)", "note": "The bare film that its change counts from is only metastable, 0.19 J/m² over one that has left the phase, in r²SCAN+rVV10. Its polar shift is only rough, and can be off by up to 40% of the crystal's. It's taken from its middle cations' bonded anions alone, as the film is too thin or too rearranged for their whole cages."}, {"member": "1 × (OH⁻ added on the polarisation's positive face and H⁺ added on its negative one)", "note": "The bare film that its change counts from is only metastable, 0.19 J/m² over one that has left the phase, in r²SCAN+rVV10.", "r²SCAN+rVV10": 123.0}]}]}